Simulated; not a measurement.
{"formula": "Rh2Pt8Sb", "space_group": "C2/m", "property": "Bader charges", "method": {"name": "r²SCAN, with Bader's analysis of the density", "program": "our DFT code", "known_error": "In our tests on over 100 crystals, our DFT code's and VASP's mean charges of an element differed by 0.01 e in the median, and by about 0.3 e at most, in perchlorates, where our DFT code's match a calculation with all the electrons."}, "notes": ["Sites are numbered by element in the order of the structure's list, and are given only where an element's atoms differ by 0.05 e or more.", "A Bader charge is not an oxidation state: in a salt it's usually smaller, and in an alloy it also counts how the atoms share the space.", "Our own script averages the atoms' charges, and gives any maximum of the density on a bond between two like atoms of a non-metal or metalloid to those atoms.", "Electrons between the atoms, as in an electride, count as an atom's unless the density has a maximum there.", "The values leave out spin–orbit coupling.", "The remaining notes are on the crystal's structure and ground state.", "The magnetic orders were compared without spin–orbit coupling, which is strong on Rh, and can change which is lowest.", "r²SCAN can give a metal moments that are too large, or that the real one lacks, and can choose the wrong order."], "structure": {"cell": {"a": 14.262, "b": 3.957, "c": 6.259, "beta": 105.09}, "sites": [["Rh", "4i", 0.2748, 0, 0.3675], ["Pt", "4i", 0.0944, 0, 0.4545], ["Pt", "4i", 0.1835, 0, 0.9147], ["Pt", "4i", 0.3604, 0, 0.8093], ["Pt", "4i", 0.4524, 0, 0.2743], ["Sb", "2a", 0, 0, 0]], "relaxed_in": "r²SCAN", "starting_structure": "a calculated one from the Alexandria database"}, "values": {"mean_charges_e": {"Rh": 0.26, "Pt": -0.2, "Sb": 1.08}, "charges_of_unlike_sites_e": {"Pt1": -0.18, "Pt2": -0.17, "Pt3": -0.24, "Pt4": -0.22}, "mean_basin_volumes_Å3": {"Rh": 13.7, "Pt": 16.1, "Sb": 14.4}}, "ground_state": {"method": "r²SCAN", "program": "our DFT code", "energy_above_hull_meV_per_atom": 60, "magnetic_order": "ferromagnetic"}, "run_times": {"this_property": ["Our DFT code, r²SCAN single point with Bader charges (11 atoms, 588 k-points, spin-polarised): 1.8 min on 16 vCPUs (Intel Xeon)."]}}